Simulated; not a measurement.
{"formula": "InAl3N4", "space_group": "Cm", "property": "Raman spectrum", "method": {"name": "harmonic modes at Γ, from force constants, Born charges and Raman tensors by perturbation theory in r²SCAN, with Placzek's formula for a powder's areas at 532 nm and 300 K, off resonance", "program": "The DFT code, with our own scripts for the modes, their symmetries and their areas", "known_error": "In our tests on 40 insulators, half of 110 measured Raman lines were met within 1.4%, and nine in ten within 7%; the line of largest area was the one that is measured strongest in 8 of 10 crystals (whose spectra we took from memory), and no efficiency was set against a measured one."}, "notes": ["Strongest means of largest area. Widths aren't calculated, and a narrow line may stand taller.", "Only a few kinds of bond are examined in naming a mode's motion, so it may also stretch others.", "The remaining notes are on the crystal's structure and ground state.", "The gap in r²SCAN is typically 20 to 30% too narrow, by our tests."], "caution": "Some of these results are doubtful; see the notes after them.", "values": {"lines_allowed_by_symmetry": 21, "strongest_line_cm-1": 722, "strongest_line_percent_of_area": 26, "strongest_line_efficiency_1e-9_per_cm_per_sr": 120, "total_efficiency_1e-9_per_cm_per_sr": 480, "lines": [{"frequency_cm-1": 139, "symmetry": "A″", "area_percent_of_strongest": 16, "kinetic_energy_and_motion": "In 46%, Al 34%, N 20%"}, {"frequency_cm-1": 165, "symmetry": "A′", "area_percent_of_strongest": 19, "kinetic_energy_and_motion": "Al 42%, In 37%, N 21%"}, {"frequency_cm-1": 184, "symmetry": "A′", "area_percent_of_strongest": 9, "kinetic_energy_and_motion": "Al 43%, In 39%, N 18%"}, {"frequency_cm-1": 261, "symmetry": "A″", "area_percent_of_strongest": 7, "kinetic_energy_and_motion": "Al 72%, N 27%"}, {"frequency_cm-1": 276, "symmetry": "A′", "area_percent_of_strongest": 7, "kinetic_energy_and_motion": "Al 73%, N 26%"}, {"frequency_cm-1": 294, "symmetry": "A″", "area_percent_of_strongest": 1, "kinetic_energy_and_motion": "Al 79%, N 21%"}, {"frequency_cm-1": 454, "symmetry": "A′", "area_percent_of_strongest": 25, "kinetic_energy_and_motion": "Al 69%, N 18%"}, {"frequency_cm-1": 458, "symmetry": "A′", "area_percent_of_strongest": 22, "kinetic_energy_and_motion": "Al 62%, N 25%"}, {"frequency_cm-1": 508, "symmetry": "A′", "area_percent_of_strongest": 17, "kinetic_energy_and_motion": "Al 80%, N 19%"}, {"frequency_cm-1": 559, "symmetry": "A″", "area_percent_of_strongest": 11, "kinetic_energy_and_motion": "N 79%, Al 20%; stretches Al–N"}, {"frequency_cm-1": 571, "symmetry": "A′", "area_percent_of_strongest": 18, "kinetic_energy_and_motion": "N 63%, Al 37%; stretches Al–N"}, {"frequency_cm-1": 584, "symmetry": "A′", "area_percent_of_strongest": 12, "kinetic_energy_and_motion": "N 72%, Al 28%; stretches Al–N"}, {"frequency_cm-1": 587, "symmetry": "A″", "area_percent_of_strongest": 18, "kinetic_energy_and_motion": "N 89%"}, {"frequency_cm-1": 605, "symmetry": "A′", "area_percent_of_strongest": 24, "kinetic_energy_and_motion": "N 73%, Al 25%"}, {"frequency_cm-1": 623, "symmetry": "A″", "area_percent_of_strongest": 12, "kinetic_energy_and_motion": "N 70%, Al 30%; stretches Al–N"}, {"frequency_cm-1": 637, "symmetry": "A′", "area_percent_of_strongest": 17, "kinetic_energy_and_motion": "N 66%, Al 33%"}, {"frequency_cm-1": 646, "symmetry": "A′", "area_percent_of_strongest": 14, "kinetic_energy_and_motion": "N 81%, Al 19%; stretches Al–N"}, {"frequency_cm-1": 654, "symmetry": "A″", "area_percent_of_strongest": 7, "kinetic_energy_and_motion": "N 72%, Al 28%; stretches Al–N"}, {"frequency_cm-1": 685, "symmetry": "A′", "area_percent_of_strongest": 20, "kinetic_energy_and_motion": "N 93%; stretches Al–N"}, {"frequency_cm-1": 722, "symmetry": "A′", "area_percent_of_strongest": 100, "kinetic_energy_and_motion": "N 93%"}, {"frequency_cm-1": 742, "symmetry": "A′", "area_percent_of_strongest": 8, "kinetic_energy_and_motion": "N 86%; stretches Al–N"}], "optical_modes_by_where_symmetry_allows_them": {"Raman and infrared": "14A′ + 7A″"}, "mean_electronic_permittivity": 4.81}, "structure": {"cell": {"a": 11.774, "b": 3.202, "c": 5.575, "beta": 117.84}, "sites": [["In", "2a", 0, 0, 0], ["Al", "2a", 0.2443, 0, 0.5813], ["Al", "2a", 0.4968, 0, 0.5036], ["Al", "2a", 0.7546, 0, 0.0932], ["N", "2a", 0.2037, 0, 0.2049], ["N", "2a", 0.4232, 0, 0.734], ["N", "2a", 0.6861, 0, 0.6944], ["N", "2a", 0.9375, 0, 0.2983]], "relaxed_in": "r²SCAN", "starting_structure": "an ordered model of a disordered alloy, made by putting other elements into a structure from the Materials Project or the Crystallography Open Database and relaxing it with the learned potential PET-OMat"}, "ground_state": {"method": "r²SCAN", "program": "dft", "energy_above_hull_meV_per_atom": 85, "magnetic_order": "none"}, "notes_on_the_results": {"notes": ["In the vibration at 722 cm⁻¹, with the largest move of an atom taken as 0.1 Å, the first-order changes of length include −0.01 to +0.09 Å for Al–N (1.85 to 1.98 Å long, and changing most at 1.87) and −0.06 to −0.04 Å for In–N (2.08 to 2.12 Å long, and changing most at 2.08).", "With a least direct gap of only 2.75 eV in r²SCAN, the Raman strengths are rough, and in our test a gap of 1.2 eV gave ZnO the wrong strongest line. They grow fast as a gap narrows, so any error in the gap shows in them, and a laser of 2.33 eV that is near the real gap, or above it, gives other strengths, by resonance.", "Polar modes are given at their transverse frequencies, with only the Raman area that is scattered within about 15 cm⁻¹ of those. Their longitudinal and oblique waves scatter at other frequencies, up to 851 cm⁻¹, and are left out of the lines, the total and the shares.", "A separate calculation of its harmonic spectrum, by frozen waves, found no imaginary mode at its own wavevectors."]}, "run_times": {"this_property": ["r²SCAN DFPT Γ-point phonons, permittivity and Born charges with their ground state (8 atoms, 160 k-points, further k-points of its own for the field's response): 17 s on 16 vCPUs (AMD EPYC).", "r²SCAN DFPT Raman tensors and χ⁽²⁾ with their ground state (8 atoms, 196 k-points, 600-point k-mesh for the density and further k-points of its own for the field's response): 45 s on 16 vCPUs (AMD EPYC).", "Together these used 17 vCPU-minutes."]}}